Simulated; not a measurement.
{"formula": "Pb2TiO(SeO3)2ClF", "space_group": "P2_1", "property": "effective masses", "method": {"name": "r²SCAN without spin–orbit coupling or phonons, as the bare bands' conductivity masses, averaged over each edge's carriers at 300 K", "program": "The DFT code and BoltzTraP2 26.3.1", "known_error": "We have no test on bands as narrow as its holes', whose masses depend strongly on the functional, and whose real carriers often hop as small polarons, while in our tests the electrons' masses of 12 semiconductors were 8% off HSE06's."}, "notes": ["A carrier's mass is the harmonic mean over directions.", "The distance to the next band is the least at one k-point, among the states within 0.1 eV of the edge.", "Values are capped at 50 mₑ. A heavier mass is only rough, and the interpolation's noise can make it far too light.", "Coordinates of k are in the reciprocal axes of the conventional cell.", "The remaining notes are on the crystal's structure and ground state.", "The gap in r²SCAN is typically 20 to 30% too narrow, by our tests."], "values": {"electron_mass_mₑ": 2.3, "electron_masses_by_direction_mₑ": {"along b": 0.78, "at 13° from the normal to the bc plane": "over 50", "at 13° from c": "over 50"}, "electron_density_of_states_mass_mₑ": 5.5, "effective_density_of_conduction_states_at_300_K_per_cm3": 3.2e+20, "conduction_bottom_at": "Γ", "distance_to_the_next_conduction_band_eV": 0.32, "hole_mass_mₑ": 3.8, "hole_masses_by_direction_mₑ": {"at 9° from a": 2.4, "along b": 4.4, "at 9° from the normal to the ab plane": 6.7}, "hole_density_of_states_mass_mₑ": 6.0, "effective_density_of_valence_states_at_300_K_per_cm3": 3.7e+20, "valence_top_at": "near k = (0, 0.28, 0.5)", "distance_to_the_next_valence_band_eV": 0.0}, "structure": {"cell": {"a": 8.363, "b": 5.38, "c": 10.792, "beta": 111.65}, "sites": [["Pb", "2a", 0.1668, 0, 0.1889], ["Pb", "2a", 0.2944, 0.5405, 0.5033], ["Ti", "2a", 0.3492, 0.5441, 0.9555], ["Se", "2a", 0.125, 0.0386, 0.8073], ["Se", "2a", 0.4902, 0.5451, 0.278], ["Cl", "2a", 0.1238, 0.0624, 0.4465], ["O", "2a", 0.0886, 0.5904, 0.2651], ["O", "2a", 0.1228, 0.7686, 0.892], ["O", "2a", 0.1689, 0.2599, 0.9312], ["O", "2a", 0.3246, 0.6095, 0.1293], ["O", "2a", 0.4169, 0.2965, 0.337], ["O", "2a", 0.4414, 0.7715, 0.3701], ["O", "2a", 0.4714, 0.8382, 0.9637], ["F", "2a", 0.3241, 0.4824, 0.7772]], "relaxed_in": "r²SCAN", "starting_structure": "a measured one from the Crystallography Open Database"}, "ground_state": {"method": "r²SCAN", "program": "dft", "energy_above_hull_meV_per_atom": 0, "magnetic_order": "none"}, "notes_on_the_results": {"notes": ["Electrons, whose edge lies at Γ: 0.78 mₑ along b, 140 at 13° from the normal to the bc plane and 210 at 13° from c, with a harmonic mean of 2.32. Their density-of-states mass, with all bands and valleys, is 5.47 mₑ. At the edge's own wavevector, the next band lies 0.43 eV higher. Among the states within 0.1 eV of the edge, that vertical distance falls to about 0.32 eV."]}, "run_times": {"this_property": ["r²SCAN single point with band energies, 6 runs (28 atoms, 24 k-points): from 23 s (bands at 39 k-points) to 2.0 min (bands at 320 k-points) on 16 vCPUs (AMD EPYC), summing to 7.8 min.", "r²SCAN single point with band energies (28 atoms, 24 k-points, bands at 1 k-point): 25 s on 4 vCPUs (AMD EPYC).", "BoltzTraP2, band interpolation and Boltzmann transport (28 atoms, 7 bands, 573 irreducible k-points): 15 s on 4 vCPUs (Intel Xeon).", "Together these used 2.1 vCPU-hours."]}}